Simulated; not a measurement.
{"formula": "PtRh3Se8", "space_group": "C2/m", "property": "relaxed structure and formation energy", "method": {"name": "r²SCAN+rVV10", "program": "dft", "known_error": "On layered crystals in our tests, it missed measured formation enthalpies by 0.08 eV per atom and volumes by 1.9% on average. Its competing phases and elements may have used any of our builds. Put on one zero, their energies agreed within 0.13 meV per atom in nine of ten, but about one magnetic run in fifty ended in another state."}, "notes": ["A learned potential took the relaxation's first steps, and DFT finished it. No distortion of lower symmetry was looked for, except any that an order of spins or orbitals brings, so the crystal may be unstable against one.", "The values with spin–orbit coupling rest on a further run, with no atom moved. All the others leave it out.", "The hull is built from a list of measured and predicted phases of these elements, in the same method. Most of those were relaxed by a learned potential and then loosely by DFT, which in a few left the potential's cell as it was.", "In our tests the cohesive energies of 22 transition metals missed by 0.4 eV per atom on average, and a compound carries its elements' errors in proportion.", "The states at the Fermi level are averaged over about 0.1 eV.", "A label such as Rh1 counts that element's sites, in the structure's order.", "The formation energy is relative to fcc Pt, fcc Rh and trigonal Se.", "Our list of phases has no other structure of this formula, so none was compared."], "structure": {"cell": {"a": 10.055, "b": 7.341, "c": 8.148, "beta": 128.42}, "sites": [["Pt", "2a", 0, 0, 0], ["Rh", "2b", 0, 0.5, 0], ["Rh", "4f", 0.25, 0.25, 0.5], ["Se", "4i", 0.039, 0, 0.3345], ["Se", "4i", 0.4628, 0, 0.6689], ["Se", "8j", 0.214, 0.2524, 0.1709]], "relaxed_in": "r²SCAN+rVV10", "before_relaxation": {"source": "a calculated one from the Alexandria database", "space_group": "C2/m", "cell": {"a": 10.159, "b": 7.474, "c": 8.157, "beta": 127.88}, "sites": [["Pt", "2a", 0, 0, 0], ["Rh", "2b", 0, 0.5, 0], ["Rh", "4f", 0.25, 0.25, 0.5], ["Se", "4i", 0.0432, 0, 0.341], ["Se", "4i", 0.4586, 0, 0.6624], ["Se", "8j", 0.2098, 0.2527, 0.165]]}}, "values": {"formation_energy_eV_per_atom": -0.457, "energy_above_hull_meV_per_atom": 47, "cohesive_energy_eV_per_atom": 4.22, "band_gap_eV": 0.0, "states_at_fermi_level_per_eV_per_atom": 0.45, "unenhanced_sommerfeld_coefficient_mJ_per_K2_per_mol_of_atoms": 1.06, "density_g_per_cm3": 8.0, "volume_Å3_per_atom": 19.63, "magnetic_order": "none", "formation_energy_with_spin_orbit_eV_per_atom": -0.457, "band_gap_with_spin_orbit_eV": 0.0, "states_at_fermi_level_with_spin_orbit_per_eV_per_atom": 0.44, "dimensions_of_bonding": 2, "is_polar": false, "nearest_neighbours_Å": {"Rh–Se": 2.47, "Pt–Se": 2.5}, "neighbours": {"Pt": "6 Se (2 at 2.50 and 4 at 2.51 Å) [PtSe₆ octahedron, angles 84 to 96°]", "Rh1": "6 Se at 2.48 Å [RhSe₆ octahedron, angles 84 to 96°]", "Rh2": "6 Se (2 at 2.47, 2 at 2.48 and 2 at 2.49 Å) [RhSe₆ octahedron, angles 84 to 96°]", "Se1": "2 Rh at 2.48 Å and 1 Pt at 2.50 Å", "Se2": "3 Rh (1 at 2.48 and 2 at 2.49 Å)", "Se3": "2 Rh at 2.47 and 2.48 Å and 1 Pt at 2.51 Å"}, "shortest_distances_of_other_pairs_Å": {"Pt–Rh": 3.67, "Rh–Rh": 3.67}, "lowest_mixture_of_other_formulas": [{"formula": "RhSe2", "space_group": "Pnma", "share_of_atoms": 0.75, "formation_energy_eV_per_atom": -0.525, "structure_is_from": "the Materials Project"}, {"formula": "PtSe2", "space_group": "P-3m1", "share_of_atoms": 0.25, "formation_energy_eV_per_atom": -0.443, "structure_is_from": "the Materials Project"}], "energy_above_that_mixture_meV_per_atom": 47}, "notes_on_the_results": {"notes": ["Through its 6 Se, Pt shares edges with 6 Rh. Through its 6 Se, each Rh shares edges with 2 Pt and 4 Rh.", "The strongest bonds, judged by their lengths, form layers, and the shortest contact between those is Se–Se at 3.22 Å.", "No lower state came from starting with parallel or opposed spins."]}, "run_times": {"relaxation_and_ground_state": ["The learned potential PET-MAD, first guess at the structure, which DFT may not use (12 atoms): 9 s on 4 vCPUs (AMD EPYC).", "r²SCAN+rVV10 single point (12 atoms, 36 k-points, spin-polarised): 19 s on 4 vCPUs (AMD EPYC).", "r²SCAN+rVV10 single point, 10 runs (light settings): from 8 s (12 atoms, 160 k-points) to 39 s (24 atoms, 80 k-points, spin-polarised) on 16 vCPUs (AMD EPYC), summing to 2.7 min.", "r²SCAN+rVV10 relaxation, 2 runs (12 atoms): 20 s (175 k-points, 7 steps) and 24 s (384 k-points, 5 steps) on 16 vCPUs (AMD EPYC).", "r²SCAN+rVV10 single point with band energies (12 atoms, 189 k-points, bands at 284 k-points): 19 s on 16 vCPUs (AMD EPYC).", "r²SCAN+rVV10 single point with density of states (12 atoms, 80 k-points, 640-point k-mesh for the density of states): 16 s on 16 vCPUs (AMD EPYC).", "r²SCAN+rVV10+SOC single point with density of states (12 atoms, 80 k-points, 640-point k-mesh for the density of states): 61 s on 16 vCPUs (AMD EPYC).", "Together these used 82 vCPU-minutes."]}}